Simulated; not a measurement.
{"formula": "NiFeSe4", "space_group": "C2/m", "property": "one free layer's structure and bands, and the energy to peel it off the crystal", "method": {"name": "r²SCAN+rVV10", "program": "dft", "known_error": "Layers with moments or a Hubbard U are all but untested against measurement, and in our tests of r²SCAN+rVV10 on others its exfoliation energies lay within the wide scatter of measurements for three crystals and 35% under the one measurement for a fourth, and of gapless layers only graphene has been compared, whose work function it put 0.3 eV too low."}, "notes": ["Energies are for each Å² that the layer has in the crystal.", "The layer's values leave out spin–orbit coupling.", "The free layer keeps the order of spins that it has within the crystal, though the crystal as a whole is antiferromagnetic, and no other was tried.", "r²SCAN can give a metal moments that the real one lacks, so the layer's may be false, and so may the bands that it has with them.", "The shortest contact between the crystal's layers is Se–Se.", "The layer was relaxed with about 14 Å of vacuum between its images, keeping its symmetry, and wasn't tested for distortions or unstable vibrations. Its cell is converged to about 0.3% by its stress, with any steps made between relaxations in fixed cells.", "The space group and the ground state are the bulk crystal's, as are the sizes of the errors in the later notes, though their warnings about the method hold for the layer too.", "The remaining notes are on the crystal's structure and ground state.", "A non-collinear magnetic order, of which none was calculated, may be lower.", "Without a U, r²SCAN+rVV10 can turn an insulating sulfide or selenide with moments into a metal, as r²SCAN did GaV₄S₈ in our tests, though most such metals had no gap in HSE06 either.", "r²SCAN+rVV10 can give a metal moments that are too large, or that the real one lacks, and can choose the wrong order."], "caution": "The crystal's structure or ground state is in some doubt; see the notes after the results.", "values": {"exfoliation_energy_meV_per_Å2": 26.4, "exfoliation_energy_meV_per_atom": 94, "layer_band_gap_eV": 0.0, "layer_states_at_fermi_level_per_eV_per_atom": 0.33, "layer_work_function_eV": 5.28, "layer_magnetic_order": "ferromagnetic", "layer_net_moment_μB_per_formula_unit": 1.77, "layer_thickness_between_outermost_nuclei_Å": 2.68, "layer_strain_when_freed_percent": {"least": -2.4, "greatest": -2.2}, "layer_spacing_in_the_crystal_Å": 5.22, "shortest_contact_between_layers_Å": 3.34}, "structure": {"free_layer": {"layer_group_in_its_standard_setting": "p2/m11", "cell": {"a": 3.398, "b": 6.004, "gamma": 90.0}, "columns": ["element", "x", "y", "height_Å", "moment_within_its_sphere_μB"], "atoms": [["Ni", 0.0, 0.0, 0.0, 0.2], ["Fe", 0.5, 0.5, 0.0, -1.93], ["Se", 0.0, 0.3278, -1.338, 0.0], ["Se", 0.5, 0.8323, -1.317, 0.0], ["Se", 0.5, 0.1677, 1.317, 0.0], ["Se", 0.0, 0.6722, 1.338, 0.0]], "relaxed_in": "r²SCAN+rVV10"}, "bulk_crystal": {"cell": {"a": 12.023, "b": 3.474, "c": 6.154, "beta": 119.69}, "sites": [["Ni", "2a", 0, 0, 0], ["Fe", "2d", 0, 0.5, 0.5], ["Se", "4i", 0.1219, 0, 0.787], ["Se", "4i", 0.38, 0, 0.7156]], "relaxed_in": "r²SCAN+rVV10", "starting_structure": "a calculated one from the Alexandria database"}}, "ground_state": {"method": "r²SCAN+rVV10", "program": "dft", "energy_above_hull_meV_per_atom": 55, "magnetic_order": "antiferromagnetic"}, "notes_on_the_results": {"notes": ["The remaining notes are on the crystal's structure and ground state.", "Another structure of this formula, one from the Materials Project in space group P2_1/c, lies 48 meV per atom below the crystal."]}, "run_times": {"this_property": ["r²SCAN+rVV10 single point, 11 runs (spin-polarised): from 14 s (6 atoms, 144 k-points, cell with vacuum) to 5.5 min (12 atoms, 1,008 k-points) on 16 vCPUs (AMD EPYC), summing to 23 min.", "r²SCAN+rVV10 relaxation in a fixed cell, 5 runs (6 atoms, 144 k-points, spin-polarised, cell with vacuum): from 16 s to 23 s (both of those: 4 steps) on 16 vCPUs (AMD EPYC), summing to 98 s.", "r²SCAN+rVV10 single point with band energies (6 atoms, 144 k-points, bands at 211 k-points, spin-polarised, cell with vacuum): 26 s on 16 vCPUs (AMD EPYC).", "Together these used 6.6 vCPU-hours."]}}